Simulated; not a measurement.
{"formula": "TlSiF5", "space_group": "Imm2", "property": "effective masses", "method": {"name": "r²SCAN without spin–orbit coupling or phonons, as the bare bands' conductivity masses, averaged over each edge's carriers at 300 K", "program": "The DFT code and BoltzTraP2 26.3.1", "known_error": "Without spin–orbit coupling, masses in compounds of Tl, Pb, Bi, Po or At can be far off, and in our tests on two lead chalcogenides were about four times the measured ones or more."}, "notes": ["A carrier's mass is the harmonic mean over directions.", "The distance to the next band is the least at one k-point, among the states within 0.1 eV of the edge.", "Spin–orbit coupling on its heavy atoms can change the masses markedly.", "Coordinates of k are in the reciprocal axes of the conventional cell.", "The remaining notes are on the crystal's structure and ground state.", "Without spin–orbit coupling, the gap in r²SCAN of a halide of Tl or Pb is typically about 10% too narrow.", "With spin–orbit coupling a gap in r²SCAN is usually too narrow, so it needn't be nearer the real one than the gap without."], "structure": {"cell": {"a": 6.275, "b": 8.408, "c": 4.895}, "sites": [["Tl", "2a", 0, 0, 0], ["Si", "2b", 0, 0.5, 0.0177], ["F", "2b", 0, 0.5, 0.3475], ["F", "4c", 0.2329, 0, 0.5145], ["F", "4d", 0, 0.3306, 0.8613]], "relaxed_in": "r²SCAN", "starting_structure": "a calculated one from the Alexandria database"}, "values": {"electron_mass_mₑ": 0.76, "electron_masses_by_direction_mₑ": {"along a": 0.7, "along b": 0.74, "along c": 0.85}, "electron_density_of_states_mass_mₑ": 1.2, "effective_density_of_conduction_states_at_300_K_per_cm3": 3.3e+19, "conduction_bottom_at": "zone-boundary point k = (0.5, 0.5, 0)", "distance_to_the_next_conduction_band_eV": 1.44, "hole_mass_mₑ": 2.4, "hole_masses_by_direction_mₑ": {"along c": 0.97, "along a": 6.0, "along b": 13}, "hole_density_of_states_mass_mₑ": 5.3, "effective_density_of_valence_states_at_300_K_per_cm3": 3e+20, "valence_top_at": "zone-boundary point k = (0, 0.5, 0.5)", "distance_to_the_next_valence_band_eV": 1.12}, "ground_state": {"method": "r²SCAN", "program": "dft", "energy_above_hull_meV_per_atom": 38, "magnetic_order": "none"}, "run_times": {"this_property": ["r²SCAN single point with band energies (7 atoms, 72 k-points, bands at 102 k-points): 24 s on 4 vCPUs (Intel Xeon).", "r²SCAN single point with band energies, 4 runs (7 atoms, 72 k-points): from 7 s (bands at 260 k-points) to 16 s (bands at 320 k-points) on 16 vCPUs (Intel Xeon), summing to 41 s.", "BoltzTraP2, band interpolation and Boltzmann transport (7 atoms, 2 bands, 616 irreducible k-points): 7 s on 4 vCPUs (AMD EPYC).", "Together these used 13 vCPU-minutes."]}}